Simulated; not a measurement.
{"formula": "Hf2CoPt9", "space_group": "P4/mmm", "property": "orbital make-up of the electronic states", "method": {"name": "r²SCAN, with Löwdin's projections of the states", "program": "our DFT code", "known_error": "In our tests on 61 crystals, our DFT code and VASP agreed within 0.05 eV on a centre and 1 point on a share nine times in ten, but another choice of orbitals often changes a share by 10 to 60% of itself, and typically moves a centre by 0.1 eV, or by 0.3 for an early metal's d and 0.7 for a metal's p."}, "notes": ["Our DFT code projects the states on free atoms' orbitals, made orthogonal by Löwdin's method, and our own script averages over energy, so counts and shares are approximate.", "A shell's centre is the mean energy of the middle 80% of its filled states, over all its element's atoms, and its marks are the means around their 10% and 90% points. Its count includes its share of the bonds, so a formally empty shell has one too.", "Energies are from the Fermi level, and states are counted down to −12 eV, or −17 for Hf 5d. A shell may have gaps between its marks, so its centre is a mean and needn't be a level. Weight in a distant band can pull a mark far out, and the centre too.", "Densities of states are of both spins, and are converged to about 5%, except beside narrow peaks and in dips. Those at the Fermi level are averaged over about 0.1 eV, so beside a steep edge they take in its tail.", "The rest of the states lies in shells that aren't named, such as most elements' outer s, or in no orbital, as between the atoms. Most metals' empty p shells aren't projected on, so their neighbours' counts and shares take in part of that weight.", "These states are calculated without spin–orbit coupling, which would split Hf 5d and Pt 5d.", "The remaining notes are on the crystal's structure and ground state.", "r²SCAN puts the magnetic metals Cr, Fe and Co too low in energy beside many of their compounds, so one that has been made can seem unstable, most of all where that element is among its competing phases.", "r²SCAN can give a metal moments that are too large, or that the real one lacks, and can choose the wrong order."], "caution": "The crystal's structure or ground state is in some doubt; see the notes after the results.", "values": {"filled_shells": {"Hf 5d": {"electrons_per_atom": 2.9, "centre_eV": -3.88, "lower_mark_eV": -6.5, "upper_mark_eV": -1.0}, "Co 3d": {"electrons_per_atom": 7.5, "centre_eV": -2.89, "lower_mark_eV": -5.1, "upper_mark_eV": -0.7}, "Pt 5d": {"electrons_per_atom": 8.9, "centre_eV": -3.6, "lower_mark_eV": -6.0, "upper_mark_eV": -1.1}}, "states_at_the_fermi_level_per_eV_per_atom": 0.54, "mean_states_per_eV_per_atom_in_ranges_from_the_fermi_level": {"−1.5 to 0 eV": 0.84, "−0.3 to 0 eV": 0.74, "0 to 0.3 eV": 0.39, "0 to 1.5 eV": 0.32}, "shares_at_the_fermi_level_percent": {"Pt 5d": 80, "Hf 5d": 6, "Co 3d": 5, "the rest": 9}, "states_at_the_fermi_level_per_eV_per_atom_of_its_element": {"Hf 5d": 0.18, "Co 3d": 0.33, "Pt 5d": 0.58}}, "structure": {"cell": {"a": 3.972, "c": 11.854}, "sites": [["Hf", "2g", 0, 0, 0.3264], ["Co", "1a", 0, 0, 0], ["Pt", "1c", 0.5, 0.5, 0], ["Pt", "2e", 0, 0.5, 0.5], ["Pt", "2h", 0.5, 0.5, 0.3314], ["Pt", "4i", 0, 0.5, 0.1618]], "relaxed_in": "r²SCAN", "starting_structure": "a calculated one from the Alexandria database"}, "ground_state": {"method": "r²SCAN", "program": "our DFT code", "energy_above_hull_meV_per_atom": 3, "magnetic_order": "antiferromagnetic"}, "notes_on_the_results": {"notes": ["Within 1.5 eV of the Fermi level the density of states, per eV and atom and averaged over about 0.1 eV, is highest (1.06) at the lower end of that range. Within 1.5 eV of the Fermi level it is lowest (0.072) at +0.55 eV.", "The remaining notes are on the crystal's structure and ground state.", "In its magnetic order, a distortion shifts atoms by up to 0.02 Å, which is averaged out in the structure that is given."]}, "run_times": {"this_property": ["Our DFT code, r²SCAN single point with density of states (24 atoms, 135 k-points, 918-point k-mesh for the density of states, spin-polarised): 4.2 min on 16 vCPUs (AMD EPYC)."]}}